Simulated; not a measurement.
{"formula": "Sc4ZrAl2", "space_group": "R-3m", "property": "electric field gradients and quadrupole couplings", "method": {"name": "r²SCAN", "program": "dft", "known_error": "In our tests on 74 crystals, none a known magnet or with a U, 83 quadrupole couplings lay typically 10% from the measured ones, but small ones can be far off, and in four salts with nearly degenerate d orbitals Fe's Mössbauer splittings were mostly 1.6 to 3 times too large."}, "notes": ["The gradients are for atoms at rest. Vzz is the tensor's principal value of largest size. A coupling is the size of eQVzz/h, for the isotope's tabulated quadrupole moment Q (Stone, IAEA, INDC(NDS)-0833, 2021). A site's number counts its element's sites in the structure's order.", "The gradients are those of the magnetic state, whose order, uneven filling of the orbitals or slight distortion can give a site a gradient or an asymmetry that the structure's symmetry forbids. Where it makes a site's atoms differ, the largest is given. An NQR line leaves out the hyperfine field of that order, which would split it."], "caution": "Some of these results are doubtful; see the notes after them.", "values": {"sites": {"Sc1": {"Vzz_1e21_V_per_m2": -3.28, "asymmetry": 0.0, "isotope": "45Sc", "quadrupole_coupling_size_MHz": 17.4, "highest_NQR_line_MHz": 3.74}, "Sc2": {"Vzz_1e21_V_per_m2": 1.41, "asymmetry": 0.0, "isotope": "45Sc", "quadrupole_coupling_size_MHz": 7.5, "highest_NQR_line_MHz": 1.61}, "Zr": {"Vzz_1e21_V_per_m2": -0.55, "asymmetry": 0.0, "isotope": "91Zr", "quadrupole_coupling_size_MHz": 2.34, "highest_NQR_line_MHz": 0.703}, "Al": {"Vzz_1e21_V_per_m2": 0.7, "asymmetry": 0.0, "Vzz_axis": "along c (towards a neighbouring Sc)", "isotope": "27Al", "quadrupole_coupling_size_MHz": 2.49, "highest_NQR_line_MHz": 0.747}}}, "structure": {"cell": {"a": 4.88, "c": 22.071}, "sites": [["Sc", "6c", 0, 0, 0.1353], ["Sc", "6c", 0, 0, 0.4085], ["Zr", "3a", 0, 0, 0], ["Al", "6c", 0, 0, 0.2709]], "relaxed_in": "r²SCAN", "starting_structure": "a calculated one from the Alexandria database"}, "ground_state": {"method": "r²SCAN", "program": "dft", "energy_above_hull_meV_per_atom": 79, "magnetic_order": "antiferromagnetic", "kind_of_order_is_decided_in_this_method": false}, "notes_on_the_results": {"notes": ["By Löwdin's projections, Al's p orbital along the axis of Vzz holds 0.94 electrons, and the two across it 0.95 each on average. These counts move charge from anions to cations, so they compare only between sites with like neighbours, and to about 0.03 electron. In our tests an imbalance of under 0.2 electron followed the gradient poorly.", "At Sc1, Sc2 and Zr, a coarser mesh of k-points may change the gradient by up to a quarter, or by 0.04 × 10²¹ V/m² where it is small.", "The remaining notes are on the crystal's structure and ground state.", "The magnetic order is undecided, since the lowest states are too close to rank with confidence. Only some starts reach its moments, and DFT often gives such a metal moments that the real one lacks, so this one's may not be real."]}, "run_times": {"this_property": ["r²SCAN single point with electric field gradients, 2 runs (14 atoms, spin-polarised): 24 s (392 k-points) and 34 s (784 k-points) on 16 vCPUs (AMD EPYC).", "r²SCAN single point (14 atoms, 392 k-points, spin-polarised): 25 s on 16 vCPUs (AMD EPYC).", "Together these used 22 vCPU-minutes."]}}